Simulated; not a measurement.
{"formula": "KTeS3", "space_group": "P-1", "property": "effective masses", "method": {"name": "r²SCAN+rVV10 without spin–orbit coupling or phonons, as the bare bands' conductivity masses, averaged over each edge's carriers at 300 K", "program": "The DFT code and BoltzTraP2 26.3.1", "known_error": "In our tests against HSE06 with spin–orbit coupling, r²SCAN's mean masses were 8% off for the electrons of 12 semiconductors and 13% off for the holes of nine, which were mostly too light."}, "notes": ["A carrier's mass is the harmonic mean over directions.", "The distance to the next band is the least at one k-point, among the states within 0.1 eV of the edge.", "Spin–orbit coupling on its heavy atoms can change the masses markedly.", "Coordinates of k are in the reciprocal axes of the conventional cell.", "The remaining notes are on the crystal's structure and ground state.", "The gap in r²SCAN+rVV10 is typically 20 to 30% too narrow, by our tests."], "caution": "The crystal's structure or ground state is in some doubt; see the notes after the results.", "values": {"electron_mass_mₑ": 0.49, "electron_masses_by_direction_mₑ": {"at 6° from b": 0.29, "at 9° from [101]": 0.43, "at 13° from [1−1−1]": 2.4}, "electron_density_of_states_mass_mₑ": 1.0, "effective_density_of_conduction_states_at_300_K_per_cm3": 2.5e+19, "conduction_bottom_at": "near k = (0.6, 0.51, −0.24)", "distance_to_the_next_conduction_band_eV": 0.24, "hole_mass_mₑ": 2.6, "hole_masses_by_direction_mₑ": {"at 11° from [101]": 1.4, "at 7° from [10−1]": 2.9, "at 7° from the normal to the ac plane": 12}, "hole_density_of_states_mass_mₑ": 4.4, "effective_density_of_valence_states_at_300_K_per_cm3": 2.3e+20, "valence_top_at": "near k = (0.11, −0.48, 0.4)", "distance_to_the_next_valence_band_eV": 0.28}, "structure": {"cell": {"a": 6.737, "b": 6.191, "c": 8.071, "alpha": 113.75, "beta": 107.01, "gamma": 67.97}, "sites": [["K", "2i", 0.0662, 0.2985, 0.1766], ["Te", "2i", 0.2866, -0.0037, 0.6247], ["S", "2i", 0.0594, 0.8451, 0.2714], ["S", "2i", 0.3196, 0.3349, 0.5893], ["S", "2i", 0.5086, 0.8567, 1.0419]], "relaxed_in": "r²SCAN+rVV10", "starting_structure": "a calculated one from the Alexandria database"}, "ground_state": {"method": "r²SCAN+rVV10", "program": "dft", "energy_above_hull_meV_per_atom": 17, "magnetic_order": "none"}, "notes_on_the_results": {"notes": ["The remaining notes are on the crystal's structure and ground state.", "The crystal's relaxation moved far from the starting structure."]}, "run_times": {"this_property": ["r²SCAN+rVV10 single point with band energies, 5 runs (10 atoms, 48 k-points): from 4 s (bands at 106 k-points) to 11 s (bands at 320 k-points) on 16 vCPUs, summing to 36 s.", "r²SCAN+rVV10 single point with band energies (10 atoms, 48 k-points, bands at 1 k-point): 14 s on 4 vCPUs (Intel Xeon).", "BoltzTraP2, band interpolation and Boltzmann transport (10 atoms, 4 bands, 596 irreducible k-points): 11 s on 4 vCPUs (AMD EPYC).", "Together these used 11 vCPU-minutes."]}}